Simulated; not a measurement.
{"formula": "Sc5Cu", "space_group": "C2/m", "property": "magnetic moments under pressure", "method": {"name": "r²SCAN, from cells of slightly less and more volume with the shape and atoms relaxed, at 0 K", "program": "dft", "known_error": "In our tests of r²SCAN on three strongly magnetic metals, the net moment's fall with pressure was within 12% of the measured one in two of them, but three times too small in YFe₂, and in 29 crystals whose d ln m/d ln V was 1 or more, another meta-GGA found no magnetic order in half, and typically differed by a factor of two in the rest."}, "notes": ["The remaining notes are on the crystal's structure and ground state.", "r²SCAN can give a metal moments that are too large, or that the real one lacks, and can choose the wrong order."], "values": {"log_moment_slope_with_log_volume": 0.9, "hydrostatic_bulk_modulus_GPa": 60.7}, "structure": {"cell": {"a": 11.122, "b": 3.338, "c": 7.865, "beta": 113.08}, "sites": [["Sc", "2a", 0, 0, 0], ["Sc", "4i", 0.3288, 0, 0.2049], ["Sc", "4i", 0.3625, 0, 0.6331], ["Cu", "2c", 0, 0, 0.5]], "relaxed_in": "r²SCAN", "starting_structure": "a calculated one from the Alexandria database"}, "ground_state": {"method": "r²SCAN", "program": "dft", "energy_above_hull_meV_per_atom": 75, "magnetic_order": "ferromagnetic"}, "notes_on_the_results": {"notes": ["With 2% less and more volume (steps of 0.02 in ln V), and the shape and atoms relaxed, in the same magnetic order, the pressure changes by +1.25 and −1.17 GPa, which is a bulk modulus of 60.7 GPa. Each 1% of volume changes a by 0.33%, b by 0.28% and c by 0.37%, and the angles too.", "The integral of the spin density's size, which is 0.40 μB per atom, changes by −1.97% when squeezed and by +1.65% when stretched, so d ln m/d ln V is 0.90. The net moment changes by +0.013 and −0.016 μB per formula unit."]}, "run_times": {"this_property": ["r²SCAN relaxation in a fixed cell, 7 runs (6 atoms, 735 k-points, spin-polarised): from 32 s (1 step) to 45 s (2 steps) on 16 vCPUs (AMD EPYC), summing to 4.5 min."]}}